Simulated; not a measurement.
{"formula": "CdSnF6", "space_group": "R-3", "property": "point defect", "of": {"defect": "interstitial Sn"}, "method": {"name": "r²SCAN supercell at one k-point, searched from several starting structures in PBEsol, corrected for its size, and set against HSE06's band edges", "program": "VASP 6.6.1, with our DFT code for the band edges and the permittivity, and pydefect 0.10.1 for the correction"}, "notes": ["Charges from +4 to 0 were calculated, in a supercell of 48 atoms whose images lie 9.5 Å apart. There, at one mean-value k-point, away from Γ, VASP relaxed 18 defect structures with PBEsol, and then, with r²SCAN, the best at each charge that the defect held. A relaxation stops, often at its first step in the second functional, once it is predicted to gain under 4 meV more in the first or 8 meV in the second, and that gain is counted. One that runs out of steps may have up to 50 meV left. The size correction (after Kumagai and Oba) uses a static permittivity of 5.4 to 6.0 by axis.", "Only its likeliest places were calculated, so a lower one may have been missed. Only the nearest neighbours are listed, so longer bonds may be left out.", "The remaining notes are on the crystal's structure and ground state.", "The gap of a halide in r²SCAN is typically 25 to 35% too narrow, by our tests."], "caution": "Some of these results are doubtful; see the notes after them.", "structure": {"cell": {"a": 5.287, "c": 14.849}, "sites": [["Cd", "3a", 0, 0, 0], ["Sn", "3b", 0, 0, 0.5], ["F", "18f", 0.0158, 0.3109, 0.5775]], "relaxed_in": "r²SCAN", "starting_structure": "a calculated one from the Materials Project"}, "values": {"stable_charges": null, "transition_levels": null, "formation_energy_with_fermi_level_at_valence_band_top_eV": null, "formation_energy_with_fermi_level_in_mid_gap_eV": null}, "ground_state": {"method": "r²SCAN", "program": "our DFT code", "energy_above_hull_meV_per_atom": 0, "magnetic_order": "none"}, "notes_on_the_results": {"notes": ["The band edges are HSE06's, by our DFT code, 6.3 eV apart. Aligned by the mean electrostatic potential, HSE06's valence-band top lies 1.00 eV below r²SCAN's, and its conduction-band bottom 0.38 eV above r²SCAN's, whose gap is 4.87 eV with the supercell's settings. These values leave out spin–orbit coupling, which hardly changes the ground state's gap. Unless it is said below, a deep level stays put while those edges move, so its depth changes by that edge's shift.", "The defect's levels aren't settled, since at a charge of +4, +3, +1 and 0 the whole cell rearranged. Started from the same rearrangement, the perfect supercell gains nothing that matters in PBEsol, so the rearrangement is the defect's own, and reaches too far for this cell.", "The study goes on without counting those runs of the defect, so none of the numbers below is settled. That leaves no calculated state at a charge of +4, +3 and 0, though one there may be stable. It may lie far lower, so any formation energy below may be far too high, and any charge beyond those that were calculated is a guess. As the Fermi level rises through the gap, the defect's charge goes from +2 to +1, then 0. (+2/+1) lies 4.29 eV above the valence-band top and 1.96 eV below the conduction-band bottom: its electron traps itself on a single Sn (one with 6 F neighbours). That comes from the closed shell's own orbital, counted from the band edge, which avoids the self-interaction that spreads such a carrier. This level moves with that edge, so HSE06's shift is no part of its depth. In our tests an electron that spreads this far over its neighbours came out up to 1 eV deeper than in HSE06, where that charge often wasn't stable. (+1/0) isn't settled: at a charge of 0, a state that holds its electron may be missing. It isn't known whether the defect can turn negative.", "At a charge of +2, it has 8 F at 2.30 to 2.77 Å. At a charge of +1 the defect has the trapped electron. 44% of its orbital is on one Sn, with 44% in all on six F nearby. The Sn's 6 bonds to F, of 1.96 to 2.04 Å, lengthen by between 0.07 and 0.27 Å.", "Formation energy, not settled: −1.26 eV with the Fermi level in mid-gap (−7.51 eV at the valence-band top and 2.82 eV or less at the conduction-band bottom), under the conditions of growth that favour the defect most, with a chemical potential, counted from the element at 0 K, of −0.93 eV for Sn, in equilibrium with solid CdF₂ from the Materials Project and solid Sn₃F₈ from the Materials Project. Under the conditions that favour it least, it costs 8.41 eV more. Where the energy is below zero, the defect would form until it had moved the Fermi level.", "At a charge of +1 the defect can capture a hole from the valence-band top, which frees 4.29 eV. Its luminescence isn't settled, since its levels aren't, so these numbers are only for information. The atoms then move, by 4.3 amu^½ Å in mass-weighted distance, and give 1.92 eV to phonons, so the emission peaks at 2.37 eV. Of that relaxation, 0.53 eV is the correction for the cell's size, mostly for the ions' polarisation beyond it. The motion and its forces are only those within the cell. By the forces that set off that motion, the phonons' mean energy is 46 meV, and so the Huang–Rhys factor is 42. That makes the band 0.70 eV wide at half its height in the cold, and 0.83 eV at 300 K. The two states' parabolas cross 0.73 eV up, which is the classical barrier to capture without light. Any error in HSE06's gap passes into these energies.", "At a charge of +4, +3, +2, +1 and 0 at least one starting structure didn't settle, or rearranged the whole cell, and is left out.", "These further numbers aren't settled. States at a charge of +4, +3 and 0 aren't counted, since the whole cell rearranged. If they are counted, then by r²SCAN's own states, at +4, +3, +2 and 0, without the trapped one, (+4/+2) lies 2.37 eV above the valence-band top, (+2/0) lies 1.25 eV below the conduction-band bottom and the uncounted state at a charge of +3 misses being stable by 0.52 eV."], "on_the_method": {"known_error": "This sort of defect wasn't checked systematically, but donors' levels deeper than 0.1 eV were 0.4 eV from measured ones on average, and anion vacancies' 0.6 eV; formation energies were 0.5 eV off for Schottky and Frenkel pairs, nearly all in halides, and a like calculation of neutral oxygen vacancies was 0.8 eV off."}}, "run_times": {"this_property": ["Our DFT code, r²SCAN single point (8 atoms, 98 k-points): 4 s on 4 vCPUs (AMD EPYC 9R45).", "Our DFT code, HSE06 single point with band energies (8 atoms, 50 k-points, bands at 1 k-point): 19 s on 16 vCPUs (AMD EPYC).", "Our DFT code, r²SCAN single point with band energies (8 atoms, 196 k-points, bands at 4 k-points): 7 s on 4 vCPUs (Intel Xeon).", "Our DFT code, r²SCAN DFPT Γ-point phonons, permittivity and Born charges with their ground state (8 atoms, 98 k-points, further k-points of its own for the field's response): 18 s on 16 vCPUs (AMD EPYC).", "pydefect, finite-size charge corrections, 22 runs: 2 to 4 s each on 4 vCPUs (AMD EPYC), summing to 59 s.", "Its runs, timed or not, include those on the perfect crystal, and any on an element, but not those behind its hull of competing phases."]}}